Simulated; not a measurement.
{"formula": "TiCo4Al", "space_group": "F-43m", "property": "orbital make-up of the electronic states", "method": {"name": "r²SCAN, with Löwdin's projections of the states", "program": "our DFT code", "known_error": "In our tests on 61 crystals, our DFT code and VASP agreed within 0.05 eV on a centre and 1 point on a share nine times in ten, but another choice of orbitals often changes a share by 10 to 60% of itself, and typically moves a centre by 0.1 eV, or by 0.3 for an early metal's d and 0.7 for a metal's p."}, "notes": ["Our DFT code projects the states on free atoms' orbitals, made orthogonal by Löwdin's method, and our own script averages over energy, so counts and shares are approximate.", "A shell's centre is the mean energy of the middle 80% of its filled states, over all its element's atoms, and its marks are the means around their 10% and 90% points. Its count includes its share of the bonds, so a formally empty shell has one too.", "Energies are from the Fermi level, and states are counted down to −12 eV, or −17 for Ti 3d and Al 3p. A shell may have gaps between its marks, so its centre is a mean and needn't be a level. Weight in a distant band can pull a mark far out, and the centre too.", "Densities of states are of both spins, and are converged to about 5%, except beside narrow peaks and in dips. Those at the Fermi level are averaged over about 0.1 eV, so beside a steep edge they take in its tail.", "The rest of the states lies in shells that aren't named, such as most elements' outer s, or in no orbital, as between the atoms. Most metals' empty p shells aren't projected on, so their neighbours' counts and shares take in part of that weight.", "The remaining notes are on the crystal's structure and ground state.", "r²SCAN puts the magnetic metals Cr, Fe and Co too low in energy beside many of their compounds, so one that has been made can seem unstable, most of all where that element is among its competing phases.", "r²SCAN can give a metal moments that are too large, or that the real one lacks, and can choose the wrong order."], "structure": {"cell": {"a": 6.645}, "sites": [["Ti", "4a", 0, 0, 0], ["Co", "16e", 0.6252, 0.6252, 0.6252], ["Al", "4c", 0.25, 0.25, 0.25]], "relaxed_in": "r²SCAN", "starting_structure": "a calculated one from the Alexandria database"}, "values": {"filled_shells": {"Ti 3d": {"electrons_per_atom": 2.9, "centre_eV": -2.4, "lower_mark_eV": -5.0, "upper_mark_eV": -0.6}, "Co 3d": {"electrons_per_atom": 7.8, "centre_eV": -2.85, "lower_mark_eV": -4.8, "upper_mark_eV": -0.9}, "Al 3p": {"electrons_per_atom": 2.7, "centre_eV": -3.95, "lower_mark_eV": -6.5, "upper_mark_eV": -1.0}}, "states_at_the_fermi_level_per_eV_per_atom": 1.04, "mean_states_per_eV_per_atom_in_ranges_from_the_fermi_level": {"−1.5 to 0 eV": 0.8, "−0.3 to 0 eV": 0.97, "0 to 0.3 eV": 1.13, "0 to 1.5 eV": 1.16}, "shares_at_the_fermi_level_percent": {"Co 3d": 75, "Ti 3d": 12, "Al 3p": 6, "the rest": 7}, "states_at_the_fermi_level_per_eV_per_atom_of_its_element": {"Ti 3d": 0.75, "Co 3d": 1.18, "Al 3p": 0.36}}, "ground_state": {"method": "r²SCAN", "program": "our DFT code", "energy_above_hull_meV_per_atom": 161, "magnetic_order": "ferrimagnetic"}, "notes_on_the_results": {"notes": ["Within 1.5 eV of the Fermi level the density of states, per eV and atom and averaged over about 0.1 eV, is highest (1.64) at +1.10 eV. Within 1.5 eV of the Fermi level it is lowest (0.52) at −0.80 eV."]}, "run_times": {"this_property": ["Our DFT code, r²SCAN single point with density of states (6 atoms, 9×9×9 k-mesh, 17×17×17 k-mesh for the density of states, spin-polarised): 43 s on 4 vCPUs (AMD EPYC)."]}}